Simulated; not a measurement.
{"material": "amorphous Sr₀.₈Zr₀.₂O₁.₂ on GaN", "family": "amorphous insulators on GaN and silicon carbide", "design": {"channel": "GaN", "host": "Sr", "guest": "Zr", "share": 0.2, "nitrogen": 0}, "what": "one cell of amorphous Sr₀.₈Zr₀.₂O₁.₂", "formula": "Sr36Zr9O54", "method": "Quenched from the melt with the learned potential PET-MAD, which also gave the vibrations, and relaxed with its cell in r²SCAN (our DFT code). The gap with vibrations is from one snapshot, so its difference from the gap at rest is noisy. A gap is at Γ. It passes over one filled level for every 20 anions, and up to as many empty ones that are spread over fewer than ten atoms. Our DFT code is version 0.2.0, and VASP is version 6.6.1, in our patched build r10. PET-MAD gives forces in two ways, as the gradient of its energy and by a quicker direct prediction, which needn't agree with it. This cell was quenched with the gradient, and the glasses in the method's own check against measurements with the direct forces. The optical permittivity is from r²SCAN in VASP.", "check_against_measurements": {"summary": "Barriers for holes were compared with 18 photoemission values from three groups, mostly of simple oxides on GaN. A change of insulator within one group's values was 0.63 eV off, against 1.03 eV for predicting no change, but among the metal oxides alone it was hardly better than predicting no change. Barriers for electrons failed the same check (1.6 eV off, no better than no change), and oxynitrides, the interface's own dipole and the other properties are unchecked.", "properties": {"barrier for holes": {"bar": "missed, with an error in a change of 0.63 eV, where 0.5 was allowed and predicting no change gives 1.03", "least_change_taken_as_resolved": "0.65 eV"}}, "failed": {"barrier for electrons": "an error in a change of 1.63 eV, against a bar of 0.50 and 1.60 for predicting no change"}}, "known_limit": "Against 12 measured cases on GaN and SiC, ten of this method's conduction edges were within about 0.8 eV, as often high as low. MgO's was about 3 eV too low, and that of an oxide of Al and Ti 1.5 eV too high. So a change in the barrier for electrons between insulators was no better than predicting none.", "caveats": ["By our own rule, a cell is partly crystallised if its cations' strongest Bragg peak is over half a perfect crystal's. Glassy ones have 0.15 to 0.4 of it, and some lie between.", "The hybrid's gaps of these glasses can miss those of real films by about 2 eV either way. Silica's is 9.9 eV against a measured 8.9 (Afanas'ev and Stesmans, 2000), and MgO's barriers on GaN are 2.3 eV for holes and 0.1 for electrons, against a measured 1.2 and 2.8 (Supardan and colleagues, 2019)."], "quench_ps": 13.8, "partly_crystallised": false, "density_g_cm3": 4.469, "optical_permittivity_zz": 3.381, "gap_ev": {"r2scan": 3.1, "hse06": 4.065, "dielectric_dependent_pbe0": 5.184, "dielectric_dependent_pbe0_with_vibrations": 4.861}, "cations": {"Sr": {"anions_around": 5.528, "median_bond_angstrom": 2.516}, "Zr": {"anions_around": 5.111, "median_bond_angstrom": 2.057}}, "largest_force_left_ev_angstrom": 0.045, "structure_from_learned_potential": {"lattice_angstrom": [[12.136, 0.0, 0.0], [0.0, 12.136, 0.0], [0.0, 0.0, 12.136]], "sites_fractional": [["O", 0.6387, 0.296, 0.9831], ["Sr", 0.2738, 0.5439, 0.4326], ["Sr", 0.528, 0.428, 0.8477], ["O", 0.3893, 0.9325, 0.3187], ["O", 0.1221, 0.3443, 0.9181], ["Zr", 0.2113, 0.9631, 0.6871], ["O", 0.519, 0.5431, 0.0813], ["Sr", 0.9685, 0.2324, 0.3452], ["Zr", 0.027, 0.3537, 0.0582], ["O", 0.5621, 0.2239, 0.5365], ["Sr", 0.0066, 0.8114, 0.4042], ["O", 0.5576, 0.4452, 0.6482], ["Zr", 0.5373, 0.6813, 0.9877], ["O", 0.8153, 0.7656, 0.7434], ["O", 0.2966, 0.071, 0.7811], ["Sr", 0.7564, 0.4988, 0.1105], ["O", 0.6103, 0.3679, 0.2035], ["O", 0.3434, 0.4749, 0.8557], ["Sr", 0.8433, 0.7974, 0.1356], ["O", 0.7861, 0.1388, 0.2893], ["Zr", 0.5081, 0.4948, 0.2516], ["Sr", 0.1526, 0.7936, 0.9356], ["O", 0.9782, 0.1868, 0.0293], ["O", 0.348, 0.5122, 0.2469], ["Sr", 0.6467, 0.1295, 0.8658], ["O", 0.3327, 0.9827, 0.5641], ["O", 0.0878, 0.1672, 0.499], ["O", 0.866, 0.9492, 0.4965], ["Sr", 0.7127, 0.8531, 0.8899], ["Sr", 0.7178, 0.3026, 0.6465], ["Sr", 0.1684, 0.4763, 0.773], ["Sr", 0.4624, 0.077, 0.6699], ["O", 0.1808, 0.1366, 0.2413], ["O", 0.9114, 0.6492, 0.4868], ["O", 0.115, 0.395, 0.4144], ["O", 0.1389, 0.4323, 0.148], ["O", 0.7077, 0.8785, 0.2529], ["Sr", 0.212, 0.0511, 0.4195], ["O", 0.2222, 0.9539, 0.0308], ["O", 0.958, 0.8372, 0.9777], ["O", 0.478, 0.1139, 0.0016], ["Sr", 0.3055, 0.5185, 0.0461], ["Sr", 0.3015, 0.2441, 0.8865], ["O", 0.1502, 0.6816, 0.3633], ["Sr", 0.9365, 0.3234, 0.8187], ["Sr", 0.9276, 0.4516, 0.5516], ["Sr", 0.3696, 0.6614, 0.7544], ["O", 0.5608, 0.6415, 0.8277], ["Sr", 0.4788, 0.0919, 0.4081], ["Sr", 0.9339, 0.0292, 0.8947], ["O", 0.7528, 0.0304, 0.9997], ["Sr", 0.062, 0.0239, 0.1294], ["O", 0.7221, 0.6743, 0.0067], ["O", 0.9351, 0.9367, 0.2651], ["Sr", 0.2891, 0.8113, 0.454], ["Sr", 0.7965, 0.2095, 0.1033], ["O", 0.3209, 0.2279, 0.4866], ["O", 0.7419, 0.4864, 0.4602], ["O", 0.128, 0.8924, 0.5402], ["O", 0.3787, 0.6711, 0.5464], ["Sr", 0.6812, 0.2985, 0.3811], ["Sr", 0.9039, 0.635, 0.8919], ["O", 0.5987, 0.6183, 0.3109], ["Sr", 0.6068, 0.992, 0.1255], ["O", 0.0662, 0.3431, 0.6617], ["Sr", 0.3381, 0.0387, 0.1588], ["O", 0.8489, 0.2687, 0.5031], ["Sr", 0.7078, 0.8928, 0.6087], ["Sr", 0.0351, 0.5403, 0.2805], ["Zr", 0.773, 0.6306, 0.3986], ["Sr", 0.712, 0.6098, 0.69], ["Sr", 0.0007, 0.7832, 0.6731], ["Sr", 0.5541, 0.8173, 0.3547], ["O", 0.4519, 0.266, 0.7385], ["O", 0.3706, 0.7045, 0.961], ["O", 0.2888, 0.4181, 0.6002], ["Zr", 0.5176, 0.2555, 0.0937], ["Sr", 0.3921, 0.9287, 0.909], ["O", 0.8531, 0.6292, 0.2492], ["O", 0.0498, 0.9789, 0.7407], ["Sr", 0.94, 0.1023, 0.6071], ["O", 0.4775, 0.4211, 0.4103], ["O", 0.2645, 0.8357, 0.7693], ["O", 0.9152, 0.4512, 0.9842], ["O", 0.8238, 0.1649, 0.767], ["Sr", 0.5401, 0.5785, 0.5087], ["Zr", 0.1719, 0.3041, 0.5402], ["O", 0.6387, 0.9804, 0.4414], ["O", 0.5926, 0.964, 0.7659], ["O", 0.3717, 0.3207, 0.0777], ["Zr", 0.444, 0.3354, 0.5842], ["O", 0.9129, 0.3561, 0.1959], ["O", 0.6766, 0.725, 0.5025], ["Sr", 0.2648, 0.3187, 0.2572], ["Zr", 0.7888, 0.9869, 0.3525], ["O", 0.8279, 0.4602, 0.7248], ["O", 0.5135, 0.1529, 0.2245], ["O", 0.0791, 0.6512, 0.803], ["O", 0.5493, 0.8447, 0.0145]]}, "structure_after_r2scan": {"lattice_angstrom": [[11.912, 0.257, 0.249], [0.257, 12.289, 0.013], [0.249, 0.013, 12.293]], "sites_fractional": [["O", 0.63, 0.2926, 0.978], ["Sr", 0.274, 0.541, 0.4428], ["Sr", 0.5312, 0.4275, 0.8432], ["O", 0.3897, 0.941, 0.3209], ["O", 0.1171, 0.3337, 0.9192], ["Zr", 0.2135, 0.9705, 0.6918], ["O", 0.52, 0.5515, 0.0861], ["Sr", 0.9755, 0.2365, 0.3442], ["Zr", 0.0178, 0.3529, 0.0599], ["O", 0.5729, 0.2273, 0.5278], ["Sr", 0.0073, 0.8093, 0.425], ["O", 0.5567, 0.4454, 0.6447], ["Zr", 0.5371, 0.6827, 0.9835], ["O", 0.8201, 0.7602, 0.7321], ["O", 0.3031, 0.0715, 0.7812], ["Sr", 0.7511, 0.5044, 0.1115], ["O", 0.6028, 0.3619, 0.201], ["O", 0.3425, 0.4719, 0.8615], ["Sr", 0.8477, 0.7934, 0.1273], ["O", 0.7996, 0.1346, 0.2917], ["Zr", 0.5035, 0.493, 0.2522], ["Sr", 0.1577, 0.7878, 0.9554], ["O", 0.9736, 0.1875, 0.0376], ["O", 0.3393, 0.5061, 0.2507], ["Sr", 0.6411, 0.1298, 0.8611], ["O", 0.3372, 0.9771, 0.5688], ["O", 0.0912, 0.1705, 0.499], ["O", 0.8662, 0.9567, 0.4908], ["Sr", 0.7254, 0.8547, 0.8862], ["Sr", 0.7183, 0.3051, 0.6459], ["Sr", 0.1706, 0.4649, 0.7782], ["Sr", 0.4684, 0.0774, 0.6595], ["O", 0.1724, 0.1386, 0.2493], ["O", 0.9217, 0.6292, 0.4538], ["O", 0.1202, 0.3954, 0.4168], ["O", 0.1274, 0.435, 0.1449], ["O", 0.709, 0.8833, 0.2423], ["Sr", 0.2198, 0.0475, 0.4246], ["O", 0.2157, 0.9547, 0.0391], ["O", 0.9496, 0.839, 0.9491], ["O", 0.4665, 0.1165, 0.9989], ["Sr", 0.305, 0.52, 0.0486], ["Sr", 0.3074, 0.24, 0.8894], ["O", 0.1619, 0.6889, 0.3707], ["Sr", 0.9342, 0.3214, 0.8185], ["Sr", 0.929, 0.4507, 0.5487], ["Sr", 0.3556, 0.659, 0.7635], ["O", 0.5568, 0.6363, 0.8268], ["Sr", 0.4883, 0.1004, 0.4007], ["Sr", 0.9362, 0.0437, 0.9005], ["O", 0.75, 0.0349, 0.9966], ["Sr", 0.055, 0.0297, 0.1415], ["O", 0.7236, 0.6746, 0.9977], ["O", 0.9391, 0.9149, 0.2647], ["Sr", 0.2931, 0.8091, 0.4631], ["Sr", 0.7853, 0.212, 0.1098], ["O", 0.3301, 0.2197, 0.4992], ["O", 0.742, 0.4865, 0.4572], ["O", 0.1284, 0.892, 0.5549], ["O", 0.3711, 0.6651, 0.5587], ["Sr", 0.6919, 0.3075, 0.3798], ["Sr", 0.8985, 0.6174, 0.8787], ["O", 0.5958, 0.6132, 0.3089], ["Sr", 0.6021, 0.9872, 0.116], ["O", 0.066, 0.3427, 0.6628], ["Sr", 0.334, 0.0389, 0.1602], ["O", 0.853, 0.2739, 0.5023], ["Sr", 0.7115, 0.8877, 0.6011], ["Sr", 0.0435, 0.556, 0.2876], ["Zr", 0.7736, 0.6243, 0.3865], ["Sr", 0.7079, 0.6143, 0.685], ["Sr", 0.0177, 0.8028, 0.7214], ["Sr", 0.5584, 0.8204, 0.3491], ["O", 0.4647, 0.2629, 0.7365], ["O", 0.3648, 0.7061, 0.9654], ["O", 0.288, 0.4132, 0.6032], ["Zr", 0.5113, 0.2533, 0.0902], ["Sr", 0.389, 0.9319, 0.9064], ["O", 0.8514, 0.6255, 0.2342], ["O", 0.05, 0.005, 0.7411], ["Sr", 0.9375, 0.1037, 0.6027], ["O", 0.4765, 0.4259, 0.4145], ["O", 0.2484, 0.8415, 0.781], ["O", 0.9064, 0.4472, 0.982], ["O", 0.821, 0.1716, 0.7661], ["Sr", 0.541, 0.578, 0.5074], ["Zr", 0.1751, 0.3009, 0.5413], ["O", 0.6385, 0.9748, 0.4375], ["O", 0.5994, 0.9651, 0.7609], ["O", 0.3638, 0.3234, 0.0778], ["Zr", 0.4486, 0.3358, 0.5845], ["O", 0.8979, 0.3519, 0.1952], ["O", 0.6801, 0.7241, 0.4929], ["Sr", 0.2529, 0.3234, 0.2517], ["Zr", 0.7923, 0.983, 0.3465], ["O", 0.8281, 0.4664, 0.727], ["O", 0.5139, 0.1475, 0.2154], ["O", 0.0944, 0.6442, 0.82], ["O", 0.5475, 0.8449, 0.0045]]}, "run_times": ["r²SCAN and HSE06 on the channel's crystal in our DFT code (4 atoms): 11 s on 16 vCPUs (Intel Xeon).", "melt and quench of the insulator on the channel with PET-MAD, 10 runs (287 atoms): 1,394 to 1,712 s each on 16 vCPUs (AMD EPYC).", "r²SCAN relaxation of the stack in our DFT code, 10 runs (377 atoms): 481 to 1,239 s each on 16 vCPUs (AMD EPYC, Intel Xeon).", "melt, quench and vibrations of the glass with PET-MAD, on its energy's gradient, 6 runs (99 atoms): 2,313 to 2,457 s each on 4 vCPUs (AMD EPYC).", "r²SCAN relaxation of the glass in our DFT code, 6 runs (99 atoms): 194 to 724 s each on 16 vCPUs (AMD EPYC, Intel Xeon).", "levels of the glass in our DFT code, once with HSE06 and twice with dielectric-dependent PBE0, 6 runs (99 atoms): 250 to 419 s each on 16 vCPUs (AMD EPYC)."]}